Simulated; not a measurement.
{"film": "amorphous In–Ga–Zn oxide (In:Ga:Zn = 10:1:1)", "defect": "one or two trapped holes", "series": "Trapped holes in amorphous In–Ga–Zn oxide (In:Ga:Zn = 10:1:1), from site to site", "method": "Plane-wave PAW DFT in our DFT code, at the one k-point (¼, ¼, ¼) and at the film's own fixed lattice. r²SCAN found the structures, with the middle of a smooth cutoff at 330 eV in the searches and then at 540 eV. HSE06, DD-PBE0 and HISS are single points at those structures, at 510 eV. DD-PBE0 has 1/ε∞ = 0.25 of exact exchange, by the film's calculated ε∞, and HISS is a double range-separated hybrid. An even number of electrons was relaxed without spin, and then tested for a lower magnetic state in r²SCAN, but not in the hybrids. \"HSE06, relaxed\" is no single point, but has each structure converged again in HSE06. At each charge DFT relaxed starting structures about the site. Where a first round of those gave a form of the wanted sort, with an even number of electrons, a learned potential proposed more. The lowest form of that sort was taken, which needn't be the lowest in the cell. Where hops were searched, it then settled, step by step, into any lower minimum that it reaches with its charge kept, either over less than 0.2 eV or, if that minimum is no hop away, by a way no higher than its lowest hop. The film wasn't annealed about it. No atom comes or goes, and charge 0 is the perfect film. At +2 two O are bonded, as a peroxide. The first starts lay within about 3.5 Å of the chosen O, and were followed wherever they relaxed to. At +1 one hole is trapped, within 4.2 Å of the chosen O, and may lie on other atoms. A single hole counts as trapped if two atoms have at least 0.45 of its spin in r²SCAN, by Hirshfeld's moments. r²SCAN tends to spread a hole, and to distort the film too little about it. It may find none where a hybrid would, and the hybrids' single points may bind one too weakly. That, or a missed form, would make the correlation energy U too low. So a hole was also relaxed in HSE06 directly, with the metals pushed back from one O near the defect, and the spin set there. It began from r²SCAN's lowest minimum, or from the form with no hole, and r²SCAN's starts may include its result. In \"HSE06, relaxed\", levels and comparisons between sites take the lower of the two forms, unless that hole went over 4.2 Å away. Where it's over 0.1 eV the lower, those comparisons leave out the other methods' values that involve this charge, as a film's means always do. They leave out those values in every method where HSE06's hole didn't stay at the defect, and r²SCAN's lies over 0.2 eV above one that spread or went elsewhere. A formation energy has the Fermi level at the same method's conduction edge and has Kumagai and Oba's correction for a charge's images. A level (q/q′) is the Fermi level at which those charges' lowest forms tie. Unless they say otherwise, levels are counted from the same method's conduction edge in the perfect cell, with its atoms at rest, so a positive one is in the band. The valence edge is that cell's highest filled level, and a level under it means that the holes would rather be in the band. Two charges' forms may lie at different places, and what is calculated from both then includes the energy of that move. The edges are from a 2×2×2 mesh through Γ. Electrons that spread over more than a quarter of the atoms are the band's, and give no value. Atoms' charges and spins, lengths and harmonic wavenumbers are r²SCAN's, the last with all but the defect's own atoms held. A free energy adds the ideal gases, those atoms' modes and an O₂'s spin states, less the chosen O's three modes for each O of the film that those atoms include or replace, and no other change in the film's vibrations or edges. To see whether the glass itself had relaxed, each of r²SCAN's forms was undone and relaxed, which can miss a gain. A form one hop away wasn't, and may include one. It's the end of a hop that was recorded, and others may end lower. In, Ga and Zn count as bonded to O, F or N within 2.65, 2.35 and 2.5 Å, and to Cl within 0.35 more. Two anions are bonded within 2.1 Å, or 2.3 with Cl. A metal's count of O leaves out an added O₂. Its bond to O is broken or made if it passes that length by 0.15 Å on both sides. Coordinates are in Å from the middle of the defect's anions, or from the O that has most of a lone hole, as are a form's distances to the chosen site and to other forms. The film's change leaves out any atom that is added or taken out, with its bonds.", "film's_making": "The film is modelled by 7 cubic, periodic and stoichiometric cells of 177 atoms, with no surface and no hydrogen of their own. A learned potential cooled each from a melt, at 30 K/ps from 1,900 to 700 K, at no pressure. Most compositions were cooled more slowly, but those like this one then tend to crystallise. 1 more of this film's cells was dropped for beginning to crystallise. r²SCAN relaxed the cells to zero pressure, though a cube keeps a shear stress of about 1 GPa, and aged them: it put a vacancy (neutral, and +2) or a proton at each O, or a hydride beside each metal atom, relaxed, undid that and relaxed again, and kept any form that was over 0.04 eV lower with no O–O or metal–metal bond. A wider search can still find lower ones. A sputtered or ALD film isn't made so, and its structure may differ.", "known_errors": "At 30 sites of ten such defects in three compositions, r²SCAN's search was repeated with up to twice the starts and other random shakes. Of their 55 forms, 51 kept their energy within 0.05 eV. The other four differed by 0.3 to 0.5 eV (20 to 35% of r²SCAN's mean gap), two each way, so a search can miss a lower form. In cells four times as large, relaxed again in r²SCAN at the lower cutoff and with no new search, 55 formation energies moved by 0.13 eV, and 39 levels by 0.12 (root mean squares; both about 9% of that gap). Those of charged added O, of two holes and of two trapped electrons moved by up to 0.5. One lone hole spread further there. At the same structures, 16 r²SCAN levels differed in VASP by 0.04 eV, and 47 formation energies by 0.08 (root mean squares; 3 and 6% of that gap). From each method's conduction edge, 27 two-electron levels of added O, and of N, F or Cl in an O's place, lay on average 0.60 eV higher in r²SCAN than in the RPA with G₀W₀'s edge, and 0.42 higher in HSE06 (20 and 14% of G₀W₀'s gap). DD-PBE0's and HISS's differed from the RPA's by 2 and 4% of it (root mean squares).", "lab_check": "No energy or level of this defect in an amorphous film was compared with a measurement, so those and their trends with composition are unchecked. We found no sound measured energy of a peroxide of In, Ga or Zn. In crystals, the enthalpies of making Li₂O₂, SrO₂ and BaO₂ from their metals' oxides and O₂ were compared with measured ones, at 298 K and with r²SCAN's harmonic modes. HSE06's were too high by 0.29 eV for each added O (a root mean square; 49% of their size), which misses our bar of 0.2 eV, DD-PBE0's by 49%, HISS's by 41% and r²SCAN's by 27%. HSE06's changes between metals were off by 17% of the measured changes, within our bar of 50%. In crystalline β-Ga₂O₃ a spin resonance is put down to a hole that traps itself on one O, though that is disputed. r²SCAN's search found none there, which is a miss. HSE06's direct relaxation was added after that, and so doesn't count, but traps one, with its level 0.14 eV (3% of the gap) over the valence edge. HSE06's gap of amorphous InGaZnO₄ is 21% under measured ones, and DD-PBE0's and HISS's are 8 to 9% over.", "cell": {"atoms": "In60 Ga6 Zn6 O105", "side_Å": 13.34, "film's_density_g/cm³": 6.57}, "site": "cell 1, site 133, an O that was chosen for having the largest share of its cell's highest filled level in r²SCAN", "that_O_in_the_perfect_film": {"its_metals_(and_how_many_O_each_has)": "Zn at 1.87 Å (4 O), In at 2.05 Å (5 O), In at 2.32 Å (6 O)", "Bader_charge_e": -1.25, "electron's_potential_energy_over_the_mean_at_O_eV": 0.58, "atoms_within_3.5_Å_of_it_xyz": "O 0.00 0.00 0.00; Zn 1.25 -0.97 -1.00; In 0.68 0.71 1.80; In -1.67 -1.38 -0.83; O -0.30 -1.04 -2.56; O -0.42 -2.82 0.16; O -2.50 1.52 -0.31; O 2.31 -1.98 0.55; O -1.31 1.19 2.59; O 0.76 -0.96 3.06; In 0.71 -2.63 1.88; O 0.49 2.82 -2.00; Ga -2.55 1.92 1.44"}, "cell's_gap_eV": {"r²SCAN": 1.03, "HSE06": 2.08, "DD-PBE0": 2.76, "HISS": 2.98, "HSE06, relaxed": 2.15}, "calculated_static_permittivity_in_the_correction": 14.6, "charges": [{"charge": "+2", "starting_structures": "46", "it_is": "a peroxide ion", "bonds": ["O–O at 1.501 Å"], "its_anions": [{"atom": "O", "its_metals_(and_how_many_O_each_has)": "Zn at 1.92 Å (5 O), In at 2.14 Å (5 O)", "Bader_charge_e": -0.67}, {"atom": "O", "its_metals_(and_how_many_O_each_has)": "In at 2.14 Å (5 O), In at 2.30 Å (5 O), Zn at 2.48 Å (5 O)", "Bader_charge_e": -0.7}], "from_the_chosen_site_Å": 0.67, "film's_change": {"furthest_move": "O by 1.67 Å", "move_over_0.5_Å": "2 O", "bonds_broken": "2 In–O", "bonds_made": "1 In–O"}, "atoms_within_3.5_Å_xyz": "O 0.38 0.62 -0.18; O -0.38 -0.62 0.18; Zn 1.45 -0.31 -1.47; In 0.92 1.36 1.75; In -1.79 -0.84 -1.41; In 0.88 -1.95 1.57; O 2.34 -1.47 0.14; O -0.17 -0.39 -2.83; O 0.94 -0.38 2.87; O -1.14 1.77 2.27; O -2.31 1.97 -0.67", "its_own_atoms'_wavenumbers_cm⁻¹": [840, 550, 488, 330, 229, 178], "formation_energy_eV": {"r²SCAN": 1.98, "HSE06": 2.2, "DD-PBE0": 2.81, "HISS": 3.12, "HSE06, relaxed": 2.27}, "of_which_the_images'_correction_in_r²SCAN_eV": 0.39}, {"charge": "+1", "starting_structures": "12, of which 12 spread the hole over many atoms", "no_form_in_r²SCAN": "r²SCAN found none here.", "the_hole_as_it_relaxed_in_HSE06_directly,_with_that_method's_lengths_and_spins": {"atoms_with_at_least_0.1_of_the_hole's_spin": [{"atom": "O", "its_metals_(and_how_many_O_each_has)": "Zn at 1.96 Å (5 O), In at 2.11 Å (5 O)", "spin": 0.88}], "from_the_chosen_site_Å": 0.67, "from_the_other_charges'_forms_Å": {"+2": 1.3}, "film's_change": {"furthest_move": "O by 0.68 Å", "move_over_0.5_Å": "2 O", "bonds_broken": "1 In–O", "bonds_made": "1 Zn–O"}, "formation_energy_eV": {"HSE06, relaxed": 1.4}}}], "levels_from_the_conduction_edge_eV": {"(+2/0)": {"r²SCAN": -0.99, "HSE06": -1.1, "DD-PBE0": -1.41, "HISS": -1.56, "HSE06, relaxed": -1.13}, "(+2/+1)": {"HSE06, relaxed": -0.87}, "(+1/0)": {"HSE06, relaxed": -1.4}}, "those_levels_over_the_valence_edge_eV": {"(+2/0)": {"r²SCAN": 0.04, "HSE06": 0.98, "DD-PBE0": 1.36, "HISS": 1.42, "HSE06, relaxed": 1.01}, "(+2/+1)": {"HSE06, relaxed": 1.28}, "(+1/0)": {"HSE06, relaxed": 0.75}}, "correlation_energy_U,_the_second_electron's_level_less_the_first's_eV": {"HSE06, relaxed": -0.53}, "note_on_the_runs": "A run of rough relaxations has up to four, with the time of all and the steps of the longest.", "run_times": ["rough r²SCAN relaxations of a search, in our DFT code, 25 runs (177 atoms): 172 to 2,291 s each on 4 vCPUs (AMD EPYC, Intel Xeon).", "relaxations with a learned potential, and not DFT (177 atoms): 7 s on one shared H100.", "r²SCAN relaxation and single point, in our DFT code (177 atoms): 469 s on 8 vCPUs (AMD EPYC 9755).", "single points in HSE06, DD-PBE0, HISS, with the search for lower states, in our DFT code (177 atoms): 45 s on one H100.", "HSE06 relaxation and single point, in our DFT code, 2 runs (177 atoms): 26 to 73 s each on one H100.", "r²SCAN force constants by finite differences, in our DFT code, 2 runs (177 atoms): 347 to 730 s each on 8 vCPUs (AMD EPYC 9755).", "r²SCAN relaxation and single point, in our DFT code (177 atoms): 14 s on one H200.", "rough r²SCAN relaxations of a search, in our DFT code (177 atoms): 66 s on 8 vCPUs (AMD EPYC).", "single points in HSE06, DD-PBE0, HISS, with the search for lower states, in our DFT code (177 atoms): 46 s on one H200.", "HSE06 relaxation and single point, in our DFT code (177 atoms): 21 s on one H200.", "single points in r²SCAN, HSE06, DD-PBE0, HISS, with the search for lower states, in our DFT code (177 atoms): 138 s on one H200.", "single points in HSE06, with the search for lower states, in our DFT code (177 atoms): 45 s on one H200."]}